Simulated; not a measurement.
{"formula": "GaSe", "space_group": "P-6m2", "property": "electric field gradients and quadrupole couplings", "method": {"name": "r²SCAN+rVV10", "program": "dft", "known_error": "In our tests on 74 crystals, 83 quadrupole couplings of various elements lay typically 10% from the measured ones, and within 25% four times in five, though small ones can be far off."}, "notes": ["The gradients are for atoms at rest. Vzz is the tensor's principal value of largest size. A coupling is the size of eQVzz/h, for the isotope's tabulated quadrupole moment Q (Stone, IAEA, INDC(NDS)-0833, 2021). A site's number counts its element's sites in the structure's order.", "The remaining notes are on the crystal's structure and ground state.", "The gap in r²SCAN+rVV10 is typically 20 to 30% too narrow, by our tests."], "values": {"sites": {"Ga1": {"Vzz_1e21_V_per_m2": -8.43, "asymmetry": 0.0, "Vzz_axis": "along c (towards a neighbouring Ga)", "isotope": "69Ga", "quadrupole_coupling_size_MHz": 34.8, "highest_NQR_line_MHz": 17.4}, "Ga2": {"Vzz_1e21_V_per_m2": -8.45, "asymmetry": 0.0, "Vzz_axis": "along c (towards a neighbouring Ga)", "isotope": "69Ga", "quadrupole_coupling_size_MHz": 34.9, "highest_NQR_line_MHz": 17.5}, "Se1": {"Vzz_1e21_V_per_m2": -10.2, "asymmetry": 0.0}, "Se2": {"Vzz_1e21_V_per_m2": -10.1, "asymmetry": 0.0}}}, "structure": {"cell": {"a": 3.755, "c": 16.064}, "sites": [["Ga", "2g", 0, 0, 0.0757], ["Ga", "2h", "1/3", "2/3", 0.4243], ["Se", "2g", 0, 0, 0.3523], ["Se", "2i", "2/3", "1/3", 0.1477]], "relaxed_in": "r²SCAN+rVV10", "starting_structure": "a measured one from the Crystallography Open Database"}, "ground_state": {"method": "r²SCAN+rVV10", "program": "dft", "energy_above_hull_meV_per_atom": 0, "magnetic_order": "none"}, "notes_on_the_results": {"notes": ["By Löwdin's projections, Ga1's p orbital along the axis of Vzz holds 0.75 electrons, and the two across it 0.53 each on average; Ga2's p orbital along the axis of Vzz holds 0.75 electrons, and the two across it 0.53 each on average. These counts move charge from anions to cations, so they compare only between sites with like neighbours, and to about 0.03 electron. They can explain a change of tens of percent in a gradient, but no smaller one."]}, "run_times": {"this_property": ["r²SCAN+rVV10 single point with electric field gradients (8 atoms, 300 k-points): 8 s on 4 vCPUs (AMD EPYC).", "r²SCAN+rVV10 single point (8 atoms, 300 k-points): 10 s on 4 vCPUs (AMD EPYC).", "Together these used 72 vCPU-seconds."]}}